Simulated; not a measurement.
{"formula": "C13H12BrCl2NO5", "space_group": "P-1", "property": "spin–orbit splittings at the band edges", "method": {"name": "r²SCAN with spin–orbit coupling", "program": "dft", "known_error": "In our tests on 11 semiconductors with no atom heavier than tellurium, r²SCAN's split-off energies were typically 5% under the measured ones (in Carrier and Wei, arXiv:cond-mat/0403409), while its gaps are usually too narrow, and its spin splittings have had only one test against measurement (Sakano et al., arXiv:1205.3005)."}, "notes": ["The bands, and so the gap, were made self-consistent with spin–orbit coupling, with no atom moved.", "The crystal has an inversion, which with time reversal keeps every level twofold, so no band's spins are split.", "Coordinates of k are in the reciprocal axes of the conventional cell.", "The remaining notes are on the crystal's structure and ground state.", "In a crystal of molecules, the gap in r²SCAN+rVV10 was typically 35 to 45% narrower than by G₀W₀ in our tests."], "values": {"r²SCAN_gap_without_the_coupling_eV": 2.99, "r²SCAN_gap_with_the_coupling_eV": 2.98, "valence_top_at": "zone-boundary point k = (0, 0, 0.5)", "conduction_bottom_at": "near k = (0.5, −0.42, 0.08)", "valence_spin_splitting_meV": 0, "valence_spin_splitting_coefficient_α_eV_Å": 0, "conduction_spin_splitting_meV": 0, "conduction_spin_splitting_coefficient_α_eV_Å": 0}, "structure": {"cell": {"a": 5.122, "b": 10.068, "c": 14.587, "alpha": 90.88, "beta": 93.85, "gamma": 102.51}, "sites": [["C", "2i", -0.0078, 0.467, 0.1599], ["C", "2i", -0.0026, 0.307, 0.4782], ["C", "2i", 0.0271, 0.7628, 0.9281], ["C", "2i", 0.0628, 0.3434, 0.1429], ["C", "2i", 0.149, 0.5297, 0.2379], ["C", "2i", 0.1549, 0.227, 0.5107], ["C", "2i", 0.1573, 0.0714, 0.7702], ["C", "2i", 0.2981, 0.1454, 0.4544], ["C", "2i", 0.3094, 0.4428, 0.2682], ["C", "2i", 0.3526, 0.8436, 0.0505], ["C", "2i", 0.3966, 0.1502, 0.2935], ["C", "2i", 0.3979, 0.2239, 0.2174], ["C", "2i", 0.4522, 0.9603, 0.7005], ["H", "2i", 0.0379, 0.6813, 0.595], ["H", "2i", 0.0274, 0.0642, 0.7072], ["H", "2i", 0.0414, 0.0575, 0.8304], ["H", "2i", 0.1002, 0.6369, 0.4758], ["H", "2i", 0.191, 0.2165, 0.5842], ["H", "2i", 0.2745, 0.7958, 0.1127], ["H", "2i", 0.2411, 0.0373, 0.4696], ["H", "2i", 0.2999, 0.1692, 0.7739], ["H", "2i", 0.2872, 0.9386, 0.0407], ["H", "2i", 0.5152, 0.1767, 0.4697], ["H", "2i", 0.5028, 0.7969, 0.8422], ["H", "2i", 0.5698, 0.8595, 0.0535], ["O", "2i", 0.0904, 0.1473, 0.0562], ["O", "2i", 0.2301, 0.1639, 0.3585], ["O", "2i", 0.2564, 0.7502, 0.9735], ["O", "2i", 0.2971, 0.9616, 0.7708], ["O", "2i", 0.4739, 0.0423, 0.64], ["N", "2i", 0.2596, 0.3305, 0.2107], ["Br", "2i", 0.2546, 0.4541, 0.9069], ["Cl", "2i", 0.1629, 0.6861, 0.2854], ["Cl", "2i", 0.453, 0.528, 0.6439]], "relaxed_in": "r²SCAN+rVV10", "starting_structure": "a measured one from the Crystallography Open Database"}, "ground_state": {"method": "r²SCAN+rVV10", "program": "dft", "energy_above_hull_meV_per_atom": 354, "magnetic_order": "none"}, "notes_on_the_results": {"notes": ["Without the coupling, neither edge is a threefold level that lies clear of the other bands, so no split-off energy is given.", "The remaining notes are on the crystal's structure and ground state.", "Its volume ends 7% smaller than in the measured structure from which it began. The calculation leaves out thermal and zero-point expansion."]}, "run_times": {"this_property": ["r²SCAN single point, 2 runs (68 atoms): 10 s (16 k-points) and 28 s (56 k-points) on 16 vCPUs (Intel Xeon).", "r²SCAN single point with band energies, 2 runs (68 atoms, 16 k-points): 33 s (bands at 39 k-points) and 48 s (bands at 74 k-points) on 16 vCPUs (Intel Xeon).", "r²SCAN+SOC single point with band energies (68 atoms, 16 k-points, with a search for the band edges over many further k-points): 2.3 min on 16 vCPUs (Intel Xeon).", "Together these used 68 vCPU-minutes."]}}